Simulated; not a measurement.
{"formula": "K2Sn(SO4)2", "space_group": "R-3m", "property": "spin–orbit splittings at the band edges", "method": {"name": "r²SCAN with spin–orbit coupling", "program": "dft", "known_error": "In our tests on 11 semiconductors with no atom heavier than tellurium, r²SCAN's split-off energies were typically 5% under the measured ones (in Carrier and Wei, arXiv:cond-mat/0403409), while its gaps are usually too narrow, and its spin splittings have had only one test against measurement (Sakano et al., arXiv:1205.3005)."}, "notes": ["The bands, and so the gap, were made self-consistent with spin–orbit coupling, with no atom moved.", "The crystal has an inversion, which with time reversal keeps every level twofold, so no band's spins are split.", "Coordinates of k are in the reciprocal axes of the conventional cell.", "The remaining notes are on the crystal's structure and ground state.", "The gap in r²SCAN is typically 20 to 30% too narrow, by our tests."], "structure": {"cell": {"a": 5.473, "c": 20.696}, "sites": [["K", "6c", 0, 0, 0.2014], ["Sn", "3a", 0, 0, 0], ["S", "6c", 0, 0, 0.4007], ["O", "6c", 0, 0, 0.3297], ["O", "18h", 0.1478, 0.8522, 0.5747]], "relaxed_in": "r²SCAN", "starting_structure": "a calculated one, made by putting other elements into a structure from the Materials Project or the Crystallography Open Database and relaxing it with the learned potential PET-OMat"}, "values": {"r²SCAN_gap_without_the_coupling_eV": 4.41, "r²SCAN_gap_with_the_coupling_eV": 4.34, "valence_top_at": "near k = (0.3, 0.35, 0.99)", "conduction_bottom_at": "zone-boundary point k = (0.5, 0, 0.5)", "valence_spin_splitting_meV": 0, "valence_spin_splitting_coefficient_α_eV_Å": 0, "conduction_spin_splitting_meV": 0, "conduction_spin_splitting_coefficient_α_eV_Å": 0}, "ground_state": {"method": "r²SCAN", "program": "dft", "energy_above_hull_meV_per_atom": 38, "magnetic_order": "none"}, "notes_on_the_results": {"notes": ["Without the coupling, neither edge is a threefold level that lies clear of the other bands, so no split-off energy is given."]}, "run_times": {"this_property": ["r²SCAN+SOC single point with band energies (13 atoms, 108 k-points, with a search for the band edges over many further k-points): 8 s on 16 vCPUs (Intel Xeon)."]}}